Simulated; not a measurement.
{"formula": "CuFeO2", "space_group": "P6_3/mmc", "property": "infrared spectrum", "method": {"name": "r²SCAN+U (U = 2.5 eV on Fe), from the harmonic vibrations at Γ and the Born charges, with those charges from Berry phases, and with the electronic permittivity in HSE06", "program": "dft", "known_error": "In our tests of r²SCAN on 200 measured infrared and Raman lines of 41 crystals, half of the frequencies were within 1.6% and nine in ten within 7%, soft ones worst, but no intensity was compared with a measurement; none of those tests was on a magnet."}, "notes": ["In our tests HSE06's electronic permittivity was 5% below the measured one in MnO, and 7 to 25% below PBEsol+U's in four oxides.", "By symmetry, the optical modes are A1g + E1g + 2E2g, seen in Raman spectra alone; 2A2u + 2E1u, seen in infrared spectra alone; and 2B1g + 2B2u + 2E2u, seen in neither.", "Only a few kinds of bond are examined in naming a mode's motion, so it may also stretch others.", "The magnetic order has less symmetry than the atoms, and the modes are averaged over its domains, so any splitting that it causes is left out.", "The lines are at their harmonic, transverse frequencies. Stability away from Γ wasn't calculated. Intensities are areas, averaged over directions and for a mole of the formula as it's written. A relative one has the largest as 100, and is null where symmetry forbids the line. Brackets give the direction of the field that is absorbed. Only the main shares of the kinetic energy are given.", "The remaining notes are on the crystal's structure and ground state.", "r²SCAN binds monovalent Cu in oxides too weakly against divalent Cu and the metal, by about 0.1 eV for each Cu atom in our test against measurement. So it makes Cu₂O unstable against CuO and Cu, though the real one is stable.", "In our tests on oxides, the gap in r²SCAN with a U missed measured ones by 0.5 eV on average, and was about as often too wide as too narrow.", "r²SCAN+U can choose the wrong magnetic order, or give one to a crystal that really has none."], "caution": "The crystal's structure or ground state is in some doubt; see the notes after the results.", "structure": {"cell": {"a": 3.04, "c": 11.422}, "sites": [["Cu", "2c", "1/3", "2/3", 0.25], ["Fe", "2a", 0, 0, 0], ["O", "4f", "1/3", "2/3", 0.0901]], "relaxed_in": "r²SCAN+U (U = 2.5 eV on Fe)", "starting_structure": "a measured one from the Crystallography Open Database"}, "values": {"infrared_active_lines": 4, "strongest_line_cm-1": 346, "its_intensity_km_per_mol": 2020, "total_intensity_km_per_mol": 2641, "highest_polar_longitudinal_frequency_cm-1": 706, "lines": [{"frequency_cm-1": 51, "symmetry": "E2u", "relative_intensity": null, "raman_active": false, "kinetic_energy": "Fe 67%, O 33%"}, {"frequency_cm-1": 104, "symmetry": "E2g", "relative_intensity": null, "raman_active": true, "kinetic_energy": "Cu 99%"}, {"frequency_cm-1": 131, "symmetry": "E1u (⊥ c)", "relative_intensity": 1, "raman_active": false, "kinetic_energy": "Cu 56%, Fe 38%"}, {"frequency_cm-1": 244, "symmetry": "B1g", "relative_intensity": null, "raman_active": false, "kinetic_energy": "Cu 87%"}, {"frequency_cm-1": 245, "symmetry": "B2u", "relative_intensity": null, "raman_active": false, "kinetic_energy": "Fe 89%"}, {"frequency_cm-1": 325, "symmetry": "E2u", "relative_intensity": null, "raman_active": false, "kinetic_energy": "O 67%, Fe 33%"}, {"frequency_cm-1": 335, "symmetry": "A2u (∥ c)", "relative_intensity": 4, "raman_active": false, "kinetic_energy": "Fe 59%, Cu 39%"}, {"frequency_cm-1": 346, "symmetry": "E1u (⊥ c)", "relative_intensity": 100, "raman_active": false, "kinetic_energy": "O 73%, Fe 25%"}, {"frequency_cm-1": 353, "symmetry": "E1g", "relative_intensity": null, "raman_active": true, "kinetic_energy": "O 100%"}, {"frequency_cm-1": 374, "symmetry": "E2g", "relative_intensity": null, "raman_active": true, "kinetic_energy": "O 99%"}, {"frequency_cm-1": 625, "symmetry": "A2u (∥ c)", "relative_intensity": 26, "raman_active": false, "kinetic_energy": "O 77%, Cu 19%", "motion": "stretches Cu–O"}, {"frequency_cm-1": 646, "symmetry": "B2u", "relative_intensity": null, "raman_active": false, "kinetic_energy": "O 89%", "motion": "stretches Cu–O"}, {"frequency_cm-1": 686, "symmetry": "A1g", "relative_intensity": null, "raman_active": true, "kinetic_energy": "O 100%", "motion": "stretches Cu–O"}, {"frequency_cm-1": 727, "symmetry": "B1g", "relative_intensity": null, "raman_active": false, "kinetic_energy": "O 87%", "motion": "stretches Cu–O"}]}, "ground_state": {"method": "r²SCAN+U", "program": "dft", "energy_above_hull_meV_per_atom": 12, "magnetic_order": "antiferromagnetic"}, "notes_on_the_results": {"notes": ["The Born charges, as means over directions and each element's atoms, are 0.72 for Cu, 3.76 for Fe and −2.24 for O. A line's dipole needn't follow from the mean Born charges, since their principal values run from 0.52 to 1.11 for Cu and from 2.74 to 4.27 for Fe.", "The remaining notes are on the crystal's structure and ground state.", "In its magnetic order, a distortion strains the crystal by up to 0.2%, which is averaged out in the structure that is given."]}, "run_times": {"this_property": ["r²SCAN+U finite-difference Γ-point phonons with their ground state (32 atoms, 90 k-points, spin-polarised): 55 min on 16 vCPUs (AMD EPYC).", "r²SCAN+U single point with Berry-phase polarisation, 19 runs (32 atoms, 192 k-points, spin-polarised): 4.5 to 11 min each on 32 vCPUs (AMD EPYC), summing to 2.3 h.", "HSE06 single point (32 atoms, 24 k-points, spin-polarised): 1.9 min on 16 vCPUs (AMD EPYC).", "HSE06 DFPT permittivity and Born charges with their ground state (32 atoms, 24 k-points, spin-polarised): 71 min on 32 vCPUs (AMD EPYC).", "Together these used 127 vCPU-hours."]}}